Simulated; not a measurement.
{"formula": "HoTe", "space_group": "Fm-3m", "property": "vacancy", "of": {"defect": "Ho vacancy", "charge": 0}, "method": {"name": "r²SCAN+rVV10 supercell, relaxed in a fixed cell", "program": "our DFT code", "known_error": "In 25 pure metals the vacancy's energy was 0.3 eV from the measured one on average and up to 1.1 eV off; no alloy or metallic compound was checked, and of magnetic compounds only two oxides, whose O vacancies were 0.3 and 0.9 eV too high."}, "notes": ["It is in a supercell of 54 atoms that repeats every 12.9 Å.", "Its cell was run without spin, so no moment was looked for.", "The 4f electrons of Ho are held in the core, so their moments are left out, and their number can't change beside a vacancy.", "In the compound the chemical potential of Ho is at most its element's, and wherever it is lower, the vacancy costs less by as much.", "The values leave out spin–orbit coupling.", "The remaining notes are on the crystal's structure and ground state.", "A real form can lie above another if it is made at high pressure or temperature. DFT can also misrank two forms, as r²SCAN puts rutile above anatase, and hcp Co above bcc.", "Ho is calculated as trivalent, with its 4f electrons held in the core, so their moment and levels are left out. Its PAW file is pslibrary's, regenerated with an added f projector that was set by agreement with VASP.", "The ground state's values with spin–orbit coupling are our DFT code's without it, plus the changes that VASP finds in r²SCAN, since our DFT code can't add it with our PAW files that hold 4f electrons in the core."], "caution": "Some of these results are doubtful; see the notes after them.", "structure": {"cell": {"a": 6.078}, "sites": [["Ho", "4a", 0, 0, 0], ["Te", "4b", 0.5, 0.5, 0.5]], "relaxed_in": "r²SCAN+rVV10", "starting_structure": "a measured one from the Crystallography Open Database"}, "values": {"formation_energy_with_its_atom_put_in_its_element_eV": 0.01, "the_same_with_no_atom_moved_eV": 0.12, "element_as": "hcp Ho (space group P6_3/mmc, with weak ferromagnetic 5d moments in r²SCAN+rVV10; another order or stacking of that metal may lie slightly lower)", "change_of_net_moment_without_4f_moments_muB": null}, "ground_state": {"method": "r²SCAN+rVV10", "program": "our DFT code", "energy_above_hull_meV_per_atom": 41, "magnetic_order_without_4f_moments": "none"}, "notes_on_the_results": {"notes": ["The energy with no atom moved is rough, since it adds the gain by relaxing as found on the relaxation's coarser k-points.", "Relaxing moves the nearest atoms: 6 Te by 0.04 Å inwards.", "The final run's finer k-points lowered the vacancy's energy by 0.10 eV, which is included. A learned potential (PET-OMat) gave DFT its first guess, and found no other low minimum by pushing the atoms around this vacancy.", "The remaining notes are on the crystal's structure and ground state.", "The crystal lies 41 meV per atom above another structure of this formula, one from OQMD in space group P6_3/mmc.", "In r²SCAN+rVV10 the crystal came out without moments, but a metal with much Ho can have a lower state with weak 5d moments, as the element has. The crystal's height above the hull, if any, would then be slightly too high."]}, "run_times": {"this_property": ["The learned potential PET-OMat, relaxations of a supercell with a vacancy (53 atoms, 1 defect position): 25 s on 16 vCPUs (AMD EPYC).", "Our DFT code, r²SCAN+rVV10 relaxation in a fixed cell, 2 runs (16 k-points): 31 s (53 atoms, 8 steps) and 35 s (54 atoms, 5 steps) on 16 vCPUs (AMD EPYC).", "Our DFT code, r²SCAN+rVV10 single point, 2 runs (2 atoms): 4 s (432 k-points) and 7 s (15×15×15 k-mesh) on 4 vCPUs (AMD EPYC).", "Our DFT code, r²SCAN+rVV10 single point, 2 runs (53 atoms): 11 s (16 k-points) and 32 s (5×5×5 k-mesh) on 16 vCPUs (AMD EPYC).", "Together these used 36 vCPU-minutes.", "Its runs, timed or not, include those on the perfect crystal, but not any shared ones behind its element's energy."]}}